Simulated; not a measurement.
{"formula": "Sb3O7F", "space_group": "Cmmm", "property": "refractive index and optical absorption", "method": {"name": "r²SCAN by independent particles, moved to HSE06's gap, without excitons, local fields, phonons or spin–orbit coupling", "program": "dft", "known_error": "In our tests on 54 crystals with direct gaps over 1.2 eV, it missed the refractive index measured below the gap by 3% on average, while Abbe numbers were about a quarter too high, and absorption near the edge was often only half the measured."}, "notes": ["The onsets share the error of HSE06's gap. In our tests on 31 oxides and halides of Zn, Cd, Ga, In, Ge, Sn or Sb, HSE06's gap was nearly always narrower than the measured one, by 0.55 eV on average."], "caution": "Some of these results are doubtful; see the notes after them.", "structure": {"cell": {"a": 6.398, "b": 10.831, "c": 3.777}, "sites": [["Sb", "2a", 0, 0, 0], ["Sb", "4i", 0, 0.3041, 0], ["O", "2d", 0, 0, 0.5], ["O", "4j", 0, 0.3184, 0.5], ["O", "8p", 0.1907, 0.1465, 0], ["F", "2b", 0.5, 0, 0]], "relaxed_in": "r²SCAN", "starting_structure": "a calculated one from the Materials Project"}, "values": {"refractive_index_at_long_wavelengths": 1.97, "electronic_permittivity": 3.9, "refractive_index_at_589_nm": 2.08, "refractive_index_at_589_nm_by_polarisation": {"along a": 2.13, "along b": 2.08, "along c": 2.04}, "birefringence_at_long_wavelengths": 0.044, "birefringence_at_589_nm": 0.093, "abbe_number": null, "onset_of_direct_absorption_at_1_per_μm_eV": 1.85, "onset_above_band_gap_eV": 0.75, "onset_of_direct_absorption_at_10_per_μm_eV": 4.76, "direct_absorption_at_589_nm_per_μm": 3.3, "efficiency_of_an_ideal_solar_cell_0.5_μm_thick_by_direct_absorption_percent": 12.9}, "ground_state": {"method": "r²SCAN", "program": "dft", "energy_above_hull_meV_per_atom": 39, "magnetic_order": "none"}, "notes_on_the_results": {"notes": ["Every transition is moved up by 0.96 eV, which makes the least direct gap 1.82 eV, as in HSE06. The band gap in HSE06 is 1.10 eV, and without phonons nothing is absorbed between the two.", "The transition across r²SCAN's least direct gap, at Γ, is allowed: its Kane energy 2|p|²/m is 2.50 eV, as a mean over polarisations (4.0 along a, 3.5 along b and 0.00 along c). That is summed over the 2 transitions within about 0.03 eV of the lowest.", "Some polarisation reaches 1 per μm at 1.83 eV, and at 2.50 eV all of them do, a spread of 0.68 eV. By axis, it is first reached at 1.83 eV along a, 1.83 eV along b and 2.50 eV along c.", "Light of 589 nm lies above the direct gap, so the index there is the real part of a complex one, which we haven't tested and which can change fast with the wavelength. The mean index doesn't rise from 656 nm to 486, where it is 2.16 and 2.02, so it has no Abbe number.", "Sunlight (AM1.5G) offers 44.3 mA/cm² above the band gap of 1.10 eV, of which a film 500 nm thick on a mirror, with no reflection at its front, absorbs 17.9 by direct transitions. With only the radiative loss of a perfect absorber with that gap, a film's efficiency would be 12.9%. With so indirect a gap a real film also absorbs with a phonon's help, as silicon does, and could be far more efficient. That is as uncertain as the absorption near the edge.", "The shift exceeds the gap that it corrects, so the strength of the absorption near the edge is uncertain. If p, d or f levels of Sb form a band edge, spin–orbit coupling mixes them, which can shrink the spread between polarisations.", "The remaining notes are on the crystal's structure and ground state.", "In r²SCAN, a gap as narrow as this crystal's is often half the real one, or less."]}, "run_times": {"this_property": ["HSE06 single point with band energies (11 atoms, 147 k-points, bands at 4 k-points): 25 s on 16 vCPUs (AMD EPYC).", "r²SCAN single point with independent-particle optics, 2 runs (11 atoms, 448 k-points): 22 s (1 k-point for the optics, 15 empty bands) and 5.5 min (31 empty bands) on 4 vCPUs (AMD EPYC).", "Together these used 30 vCPU-minutes."]}}